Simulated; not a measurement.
{"formula": "BaGe", "space_group": "Cmcm", "property": "orbital make-up of the electronic states", "method": {"name": "r²SCAN, with Löwdin's projections of the states", "program": "our DFT code", "known_error": "In our tests on 61 crystals, our DFT code and VASP agreed within 0.05 eV on a centre and 1 point on a share nine times in ten, but another choice of orbitals often changes a share by 10 to 60% of itself, and typically moves a centre by 0.1 eV, or by 0.3 for an early metal's d and 0.7 for a metal's p."}, "notes": ["Our DFT code projects the states on free atoms' orbitals, made orthogonal by Löwdin's method, and our own script averages over energy, so counts and shares are approximate.", "A shell's centre is the mean energy of the middle 80% of its filled states, over all its element's atoms, and its marks are the means around their 10% and 90% points. Its count includes its share of the bonds, so a formally empty shell has one too.", "Energies are from the Fermi level, and states are counted down to −17 eV. A shell may have gaps between its marks, so its centre is a mean and needn't be a level. Weight in a distant band can pull a mark far out, and the centre too.", "Densities of states are of both spins, and are converged to about 5%, except beside narrow peaks and in dips. Those at the Fermi level are averaged over about 0.1 eV, so beside a steep edge they take in its tail.", "The rest of the states lies in shells that aren't named, such as most elements' outer s, or in no orbital, as between the atoms. Most metals' empty p shells aren't projected on, so their neighbours' counts and shares take in part of that weight.", "The empty d shell of Ba is projected on for the shares, and not for the counts.", "The d shell of Ba is wide enough to take in part of the neighbours' states, so its weight at the Fermi level can be too high.", "These states are calculated without spin–orbit coupling, which would split Ba 5p."], "values": {"filled_shells": {"Ba 5p": {"electrons_per_atom": 6.0, "centre_eV": -14.23, "lower_mark_eV": -14.6, "upper_mark_eV": -13.8}, "Ge 4s": {"electrons_per_atom": 1.6, "centre_eV": -8.16, "lower_mark_eV": -10.0, "upper_mark_eV": -5.4}, "Ge 4p": {"electrons_per_atom": 3.5, "centre_eV": -2.13, "lower_mark_eV": -6.4, "upper_mark_eV": -0.9}}, "states_at_the_fermi_level_per_eV_per_atom": 0.23, "mean_states_per_eV_per_atom_in_ranges_from_the_fermi_level": {"−1.5 to 0 eV": 0.54, "−0.3 to 0 eV": 0.14, "0 to 0.3 eV": 0.4, "0 to 1.5 eV": 0.71}, "shares_at_the_fermi_level_percent": {"Ba 5d": 59, "Ge 4p": 23, "Ge 4s": 5, "the rest": 13}, "states_at_the_fermi_level_per_eV_per_atom_of_its_element": {"Ba 5d": 0.27, "Ge 4s": 0.025, "Ge 4p": 0.1}}, "structure": {"cell": {"a": 5.08, "b": 12.063, "c": 4.322}, "sites": [["Ba", "4c", 0, 0.1365, 0.25], ["Ge", "4c", 0, 0.4361, 0.25]], "relaxed_in": "r²SCAN", "starting_structure": "a measured one from the Crystallography Open Database"}, "ground_state": {"method": "r²SCAN", "program": "our DFT code", "energy_above_hull_meV_per_atom": 0, "magnetic_order": "none"}, "notes_on_the_results": {"notes": ["Within 1.5 eV of the Fermi level the density of states, per eV and atom and averaged over about 0.1 eV, is highest (1.16) at −1.40 eV. It stays above half of that from −1.68 to −0.73 eV. Within 1.5 eV of the Fermi level it is lowest (0.13) at −0.15 eV."]}, "run_times": {"this_property": ["Our DFT code, r²SCAN single point with density of states, 2 runs (4 atoms, 8×8×8 k-mesh, 2,940-point k-mesh for the density of states): 22 to 23 s each on 16 vCPUs.", "Of these, the runs added for the analysis of the shells used 5.9 vCPU-minutes.", "Of these, the runs added for the analysis of the Fermi level used 6.1 vCPU-minutes."]}}